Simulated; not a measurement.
{"formula": "Ba2PdGe3", "space_group": "Fmmm", "property": "optical response and colour of a metal", "method": {"name": "r²SCAN", "program": "dft", "known_error": "In our tests on 21 metals, its reflectance near 633 nm missed the measured one by 4 percentage points in the median, but by 19 to 28 in copper, TiN and AuAl₂, and in an earlier test by 38 in VN."}, "notes": ["The spectrum is that of independent particles, without local fields or spin–orbit coupling. The free electrons' damping isn't calculated, but taken as 0.1 eV. The transitions between bands are smeared by 0.1 eV, and their lifetimes, which would smooth peaks and dips, are left out.", "A reflectance is a flat surface's at normal incidence, and the colour is that of its mirror reflection in daylight. They and ε are means over polarisations. The film is free-standing and has that mean ε, and the sunlight is AM1.5G. The sphere is far smaller than the wavelength, and a value for a range is a mean over photon energy. The dip is the lowest clear local minimum from 390 to 750 nm, and its place is only rough.", "The lowest plasmon is taken as the first energy at which ε₁ rises through zero with an ε₂ under 2, or under 5 if that zero is sharp. The strongest peak of energy loss can lie far higher. Over 8 eV ε₁ often grazes zero, so the plasmon can be many eV wide, and another zero could have counted. Its energy hasn't been tested against measurement."], "values": {"unscreened_plasma_energy_of_free_electrons_eV": 2.55, "least_unscreened_plasma_energy_over_polarisations_eV": 1.46, "polarisation_of_plasmon_and_onset": "along a", "lowest_plasmon_eV": 11.22, "interband_onset_eV": null, "reflectance_percent": {"450 nm": 40, "550 nm": 36, "633 nm": 35, "650 nm": 35}, "permittivity_at_633_nm": {"ε1": 4.1, "ε2": 8.9}, "dip_in_reflectance": {"wavelength_nm": 660, "reflectance_percent": 35}, "interband_ε2": {"0.5 eV": 33, "0.75 eV": 25, "1 eV": 19, "1.25 eV": 16, "1.5 eV": 12, "2 eV": 8.8, "3 eV": 11, "5 eV": 6.9}, "colour_CIELAB": {"L*": 67, "a*": 0, "b*": -4, "C*": 4}, "sunlight_absorbed_by_an_opaque_piece_percent": 57, "daylight_through_a_10_nm_film_percent": 43, "width_of_hyperbolic_range_eV": 0.0, "absorption_of_a_small_sphere_in_water_um2_per_um3": {"400 to 700 nm": 14, "700 to 1350 nm": 8.0}, "mean_interband_ε2_from_800_to_2500_nm": 20}, "structure": {"cell": {"a": 8.744, "b": 9.852, "c": 15.15}, "sites": [["Ba", "8f", 0.25, 0.25, 0.25], ["Ba", "8h", 0, 0.2457, 0], ["Pd", "8i", 0, 0, 0.1672], ["Ge", "8i", 0, 0, 0.3333], ["Ge", "16n", 0.2505, 0, 0.0835]], "relaxed_in": "r²SCAN", "starting_structure": "a calculated one from the Alexandria database"}, "ground_state": {"method": "r²SCAN", "program": "dft", "energy_above_hull_meV_per_atom": 0, "magnetic_order": "none"}, "notes_on_the_results": {"notes": ["The free electrons' plasma energy is 2.55 eV (3.0 along a, 1.5 along b and 2.8 along c). The plasmon is given for light polarised along a, where the crystal conducts best. That polarisation's ε₁ first rises through zero at 1.03 eV, but with an ε₂ of 23 that is too damped to count as a plasmon. The lowest zero that is sharp, or has little loss, is the plasmon at 11.22 eV. By axis, the lowest plasmons are: none under 8 eV (a zero at 1.03 eV is too damped) along a, 7.34 eV (a zero at 0.54 eV is too damped) along b and none under 8 eV (a zero at 1.70 eV is too damped) along c.", "Up to 8 eV, the mean ε₂ of the transitions between bands has a local peak of 12 at 3.3 eV. For light polarised along a, the ε₂ of the transitions between bands is already over 1 at 0.3 eV, the lowest energy that is looked at, so no onset is given. A clear window, in which it stays under 1 just above the plasmon, is looked for only where the plasmon lies under 5 eV.", "At 633 nm, by axis, ε is 1.8 + 12i along a, 7.1 + 3.1i along b and 3.3 + 12i along c. Depending on the polarisation, it reflects 43% along a, 23% along b and 40% along c, a contrast of 19 points by the unrounded values.", "The absorption of a small sphere of it in water has no strong, clear peak between 0.5 and 5 eV, but rises to 60 μm² per μm³ by 5 eV. The sphere's plasmon needs ε₁ near −3.5 and a small ε₂.", "From 3.22 eV to 5.98 eV, ε₁ is negative for one polarisation and positive for another, and that is the widest of several such stretches. But to count as hyperbolic it has to be larger in size than ε₂ in both, and no such range is 0.05 eV wide. Within that stretch it comes nearest at 5.17 eV, where ε is −1.4 + 6.1i along a, 2.7 + 6.9i along b and −2.2 + 5.7i along c."]}, "run_times": {"this_property": ["r²SCAN single point with independent-particle optics (12 atoms, 192 k-points, 48-point k-mesh for the optics, 201 bands, k·p interpolation between the k-points): 2.7 min on 4 vCPUs (AMD EPYC)."]}}